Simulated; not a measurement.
{"material": "amorphous SiO₂/largely crystalline HfO₂ with an oxide layer of 75% Dy and 25% Rb", "family": "dipole layers between amorphous silica and largely crystalline hafnia", "design": {"dopant": "Rb", "codopant": "Dy", "share": 75}, "added_cations_1e14_per_cm2": {"Dy": 5.44, "Rb": 1.81}, "method": "Learned potentials made this structure. NEP89 quenched the two films, and PET-MAD relaxed them, and then, with every mass set to 25 u, melted the middle of the stack at 5000 K, held it at 3200 K for 4.5 ps, cooled it to 1400 K in 9 ps and then to 100 K, and relaxed it. r²SCAN in our DFT code at 500 eV (PAW, Γ point, dipole correction) then relaxed it for up to 12 steps, towards 0.12 eV/Å. Atoms tagged 0 stayed where the potentials put them, and those tagged 2 moved as one body. The undoped stacks' and crystalline oxides' values were calculated beforehand in our DFT code, with the same PAW files. A threshold shift is the vacuum step of a blank, which is the same stack with a layer of HfO₂, less this stack's. The learned potential is poor for open 4f shells, so it melted Y in place of Dy, and only the DFT relaxation tells the two apart. There Dy is trivalent, with its 4f electrons held in the core, so their levels are left out of the gap.", "check_against_measurements": "This method missed its check: for six elements, differences between mean shifts were 0.32 V off, where 0.25 was allowed and predicting no change gives 0.44. That supports a large change's direction, and not its size. The other quantities are unchecked. Measured with Dy alone, in other stacks: about −0.25 V from a 1 nm cap, of which an unknown share reached the interface (Van Elshocht et al., Journal of Vacuum Science and Technology B 27, 209, 2009). No measured shift was compared for Rb.", "limits": "There is no silicon channel, gate metal or fixed charge, and the layer was put at the interface by hand. The potentials have no explicit long-range electrostatics. PET-MAD's energies favour large dipoles more than r²SCAN's do, so it probably exaggerates differences between layers. The slab's free faces can set its gap. The melt's height is fixed by an assumed volume for each oxide, which the added thickness mostly repeats.", "note": "This is one small glass. Its step scatters from glass to glass by 0.6 to 1.2 V, depending on the layer, so only the mean of many is a prediction. A state's shares are as our DFT code divides it among the atoms, and another division would give other shares.", "caution": "Some of these results are doubtful; see the notes after them.", "zero_of_the_shifts": "The blank only adds HfO₂ to HfO₂, which should shift nothing, yet its vacuum step lies 0.26 ± 0.05 V from that of the stack with no layer, for an unknown cause. So the zero of these shifts is unsure by about that much, and those from the blank were mostly more negative than the measured ones.", "threshold_shift_of_all_cells_V": {"mean": -0.789, "standard_error": 0.092, "cells": 127, "mean_from_the_stack_with_no_layer": -0.521}, "r2SCAN": {"vacuum_step_hafnia_less_silica_eV": -0.239, "slab_gap_eV": 4.014, "highest_filled_state_shares": {"O": 0.95, "Si": 0.0, "Hf": 0.04, "Dy": 0.0, "Rb": 0.0}, "lowest_empty_state_shares": {"O": 0.63, "Si": 0.12, "Hf": 0.02, "Dy": 0.19, "Rb": 0.04}, "threshold_shift_V": -0.528, "largest_force_left_eV_per_angstrom": 0.077, "dopants": {"Dy": {"effective_coordination_number": 5.07, "oxygen_bond_angstrom": 2.23, "share_of_its_oxygens_on_Si": 0.44, "share_of_its_oxygens_on_Hf": 0.6}, "Rb": {"effective_coordination_number": 5.63, "oxygen_bond_angstrom": 3.034, "share_of_its_oxygens_on_Si": 0.38, "share_of_its_oxygens_on_Hf": 0.62}}, "Si_O_Si_bridges": 43, "oxygens_on_one_Si": 10, "O_O_bonds": 0}, "structure_from_the_learned_potentials": {"cell_angstrom": [10.5, 10.5, 29.0], "elements": "O Si Si O O Si Si O O Si O O O O O O Si Si O O O O O Si O O O O O Si O O Si Si Si O O O O O Si O Si O O Si O Si O O O O O O Si Si Si O Si O Si O O O O O Si Si Si O O O O O Hf O O O O O Hf O Hf O Hf O O O O Hf O O O O O Hf O Hf Hf O Hf O O Hf Hf O O O O Hf O O Hf O O Hf Hf O Hf Hf O Hf Hf O O O Hf O O O O Hf O Hf O O Hf Hf O O O O O O O O O Dy O O Dy O Dy Rb O Dy Rb O O Dy Dy O", "tags": "100010010110110111110011000011111010011100101100100110011100101100100111222212212121221211222221122221211212112212211212111111212112211222111111111111111111111111", "positions_angstrom": [[2.572, 2.158, 10.746], [0.858, 0.258, 6.503], [0.683, 7.931, 6.155], [0.767, 7.976, 7.786], [6.068, 2.96, 14.093], [5.648, 7.048, 6.41], [1.409, 3.101, 6.568], [2.72, 8.084, 12.467], [6.904, 7.275, 5.358], [3.272, 1.204, 11.886], [0.122, 8.858, 12.092], [8.52, 2.298, 8.031], [3.731, 1.853, 13.335], [4.571, 0.523, 11.174], [2.857, 6.079, 7.875], [2.162, 0.066, 12.259], [8.827, 5.062, 14.38], [5.043, 1.698, 14.39], [8.337, 7.95, 10.883], [1.928, 8.904, 10.104], [10.346, 3.455, 6.31], [1.143, 9.414, 5.621], [7.713, 6.31, 14.196], [9.282, 9.241, 11.024], [4.306, 6.373, 5.754], [8.108, 4.556, 6.809], [7.948, 8.412, 7.442], [8.141, 2.042, 5.558], [8.4, 10.387, 11.592], [7.707, 2.646, 9.422], [9.817, 5.988, 11.298], [1.35, 5.232, 9.83], [3.192, 6.541, 12.096], [8.178, 8.204, 5.822], [5.265, 0.698, 9.704], [1.36, 10.481, 8.026], [1.685, 6.778, 5.628], [4.093, 1.453, 8.783], [5.882, 9.747, 9.254], [8.641, 2.874, 10.732], [8.206, 0.493, 6.111], [6.148, 6.028, 7.558], [0.698, 5.16, 11.306], [6.993, 0.261, 7.206], [10.257, 5.717, 14.452], [1.729, 9.113, 11.703], [1.627, 2.932, 8.155], [8.802, 3.104, 6.634], [9.995, 9.517, 9.598], [5.395, 8.51, 7.139], [6.852, 3.969, 9.06], [8.524, 4.121, 13.065], [3.577, 6.396, 10.505], [9.749, 0.4, 6.626], [2.838, 5.842, 6.281], [2.94, 2.58, 9.187], [8.381, 6.363, 10.602], [7.096, 5.696, 11.249], [6.639, 9.308, 7.875], [1.596, 1.596, 5.935], [9.44, 3.037, 12.157], [2.412, 4.269, 5.996], [1.796, 5.735, 12.349], [6.575, 1.608, 9.872], [9.667, 7.594, 5.632], [8.064, 9.692, 5.116], [2.891, 5.463, 9.358], [0.899, 9.18, 8.876], [7.376, 5.182, 8.126], [8.437, 6.039, 9.008], [0.377, 3.673, 11.797], [3.662, 4.034, 9.304], [4.501, 6.527, 22.072], [4.171, 8.277, 23.883], [3.023, 10.027, 23.457], [6.98, 4.777, 23.837], [8.432, 3.224, 18.032], [9.424, 8.28, 23.88], [7.023, 10.03, 21.877], [5.958, 2.846, 18.229], [0.359, 1.277, 22.351], [8.133, 9.308, 14.566], [5.616, 4.776, 22.358], [8.427, 4.788, 20.063], [3.026, 3.027, 23.455], [1.728, 4.782, 23.833], [3.101, 4.803, 19.964], [7.029, 6.521, 21.875], [3.449, 10.027, 18.099], [7.329, 9.993, 19.746], [4.499, 3.027, 22.064], [4.497, 10.03, 22.072], [9.75, 6.531, 22.067], [1.726, 1.277, 23.823], [9.424, 4.782, 23.884], [1.974, 9.999, 19.704], [10.224, 8.153, 16.22], [8.279, 6.528, 23.46], [5.614, 1.279, 22.362], [9.422, 1.273, 23.879], [8.277, 3.028, 23.465], [3.105, 1.268, 19.967], [1.773, 3.031, 21.871], [1.959, 3.041, 19.716], [4.606, 4.782, 18.524], [7.029, 3.028, 21.879], [3.429, 3.062, 18.189], [9.749, 3.031, 22.075], [0.664, 9.974, 18.167], [6.841, 3.039, 16.375], [9.743, 10.027, 22.062], [6.982, 8.277, 23.829], [9.837, 4.786, 18.598], [1.773, 10.024, 21.87], [1.778, 6.527, 21.87], [7.263, 2.994, 19.798], [7.384, 6.564, 19.833], [4.168, 1.282, 23.883], [4.666, 8.284, 18.477], [3.026, 6.526, 23.458], [5.848, 4.653, 20.18], [4.518, 1.287, 18.559], [2.026, 6.558, 19.717], [5.537, 8.214, 16.507], [0.583, 4.748, 20.232], [0.618, 6.408, 18.241], [0.364, 4.781, 22.356], [3.163, 8.278, 19.919], [1.73, 8.279, 23.827], [7.829, 1.425, 15.821], [0.646, 8.262, 20.131], [8.277, 10.027, 23.459], [6.98, 1.282, 23.838], [9.956, 8.279, 18.196], [5.902, 8.344, 20.184], [4.17, 4.773, 23.878], [0.363, 8.281, 22.352], [5.612, 8.278, 22.359], [8.537, 6.424, 17.985], [5.809, 1.321, 20.235], [8.356, 1.251, 19.865], [5.728, 0.266, 14.108], [9.623, 1.805, 13.106], [4.923, 1.728, 16.039], [8.472, 8.256, 19.86], [8.226, 4.406, 15.725], [3.469, 6.517, 18.101], [6.852, 6.437, 16.442], [5.93, 10.181, 18.28], [0.609, 3.207, 18.138], [6.869, 10.0, 16.232], [8.492, 9.843, 17.904], [7.866, 0.657, 13.498], [3.126, 9.444, 15.262], [5.947, 6.515, 18.459], [6.223, 5.013, 12.976], [2.105, 4.928, 15.764], [0.62, 1.314, 20.149], [5.534, 4.752, 16.514], [9.66, 7.892, 14.265], [9.828, 1.287, 18.273], [4.342, 6.035, 13.066]]}, "structure_after_r2SCAN": {"cell_angstrom": [10.5, 10.5, 29.0], "elements": "O Si Si O O Si Si O O Si O O O O O O Si Si O O O O O Si O O O O O Si O O Si Si Si O O O O O Si O Si O O Si O Si O O O O O O Si Si Si O Si O Si O O O O O Si Si Si O O O O O Hf O O O O O Hf O Hf O Hf O O O O Hf O O O O O Hf O Hf Hf O Hf O O Hf Hf O O O O Hf O O Hf O O Hf Hf O Hf Hf O Hf Hf O O O Hf O O O O Hf O Hf O O Hf Hf O O O O O O O O O Dy O O Dy O Dy Rb O Dy Rb O O Dy Dy O", "tags": "100010010110110111110011000011111010011100101100100110011100101100100111222212212121221211222221122221211212112212211212111111212112211222111111111111111111111111", "positions_angstrom": [[2.43, 2.11, 10.623], [0.858, 0.258, 6.503], [0.683, 7.931, 6.155], [0.767, 7.976, 7.786], [5.918, 2.868, 13.841], [5.648, 7.048, 6.41], [1.409, 3.101, 6.568], [2.62, 8.063, 12.477], [6.904, 7.275, 5.358], [3.12, 1.174, 11.756], [0.032, 8.852, 12.028], [8.52, 2.298, 8.031], [3.526, 1.935, 13.142], [4.435, 0.503, 11.072], [2.857, 6.079, 7.875], [2.033, 0.05, 12.189], [8.623, 5.004, 14.226], [4.84, 1.647, 14.115], [8.302, 7.965, 10.847], [1.9, 8.863, 10.1], [10.346, 3.455, 6.31], [1.143, 9.414, 5.621], [7.486, 6.218, 13.95], [9.232, 9.274, 10.947], [4.306, 6.373, 5.754], [8.108, 4.556, 6.809], [7.948, 8.412, 7.442], [8.141, 2.042, 5.558], [8.357, 10.439, 11.469], [7.68, 2.622, 9.406], [9.752, 5.981, 11.278], [1.291, 5.218, 9.809], [3.114, 6.54, 12.09], [8.178, 8.204, 5.822], [5.213, 0.698, 9.657], [1.36, 10.481, 8.026], [1.685, 6.778, 5.628], [4.088, 1.484, 8.708], [5.872, 9.755, 9.241], [8.648, 2.78, 10.68], [8.206, 0.493, 6.111], [6.148, 6.028, 7.558], [0.626, 5.136, 11.285], [6.993, 0.261, 7.206], [10.032, 5.687, 14.293], [1.646, 9.074, 11.687], [1.627, 2.932, 8.155], [8.802, 3.104, 6.634], [9.971, 9.52, 9.536], [5.395, 8.51, 7.139], [6.852, 3.969, 9.06], [8.383, 4.029, 12.919], [3.503, 6.417, 10.497], [9.749, 0.4, 6.626], [2.838, 5.842, 6.281], [2.928, 2.583, 9.143], [8.341, 6.38, 10.548], [7.011, 5.73, 11.102], [6.639, 9.308, 7.875], [1.596, 1.596, 5.935], [9.397, 2.961, 12.123], [2.412, 4.269, 5.996], [1.731, 5.705, 12.321], [6.505, 1.626, 9.861], [9.667, 7.594, 5.632], [8.064, 9.692, 5.116], [2.839, 5.463, 9.361], [0.899, 9.18, 8.876], [7.376, 5.182, 8.126], [8.46, 6.053, 8.958], [0.316, 3.65, 11.784], [3.635, 4.039, 9.343], [3.975, 6.483, 21.648], [3.645, 8.233, 23.459], [2.496, 9.983, 23.033], [6.454, 4.733, 23.413], [7.945, 3.167, 17.698], [8.898, 8.236, 23.456], [6.496, 9.987, 21.453], [5.472, 2.848, 17.871], [-0.167, 1.234, 21.927], [7.772, 9.236, 14.322], [5.089, 4.733, 21.934], [7.936, 4.772, 19.627], [2.499, 2.983, 23.031], [1.202, 4.739, 23.409], [2.609, 4.742, 19.534], [6.502, 6.477, 21.451], [2.961, 10.004, 17.721], [6.845, 9.919, 19.348], [3.972, 2.983, 21.64], [3.971, 9.986, 21.648], [9.224, 6.487, 21.643], [1.2, 1.234, 23.399], [8.897, 4.739, 23.46], [1.465, 9.988, 19.292], [9.962, 8.192, 15.85], [7.752, 6.484, 23.036], [5.087, 1.236, 21.938], [8.895, 1.229, 23.455], [7.751, 2.984, 23.041], [2.606, 1.248, 19.557], [1.247, 2.987, 21.447], [1.43, 2.982, 19.273], [4.122, 4.727, 18.14], [6.503, 2.984, 21.455], [2.937, 3.009, 17.738], [9.223, 2.988, 21.651], [0.187, 9.969, 17.73], [6.528, 3.009, 16.114], [9.217, 9.984, 21.638], [6.456, 8.233, 23.405], [9.353, 4.755, 18.15], [1.247, 9.981, 21.446], [1.251, 6.483, 21.446], [6.781, 2.95, 19.431], [6.893, 6.53, 19.425], [3.642, 1.238, 23.459], [4.161, 8.229, 18.078], [2.499, 6.482, 23.034], [5.347, 4.62, 19.782], [4.048, 1.254, 18.179], [1.532, 6.504, 19.294], [5.027, 8.178, 16.125], [0.08, 4.693, 19.791], [0.124, 6.365, 17.833], [-0.162, 4.738, 21.932], [2.648, 8.232, 19.493], [1.204, 8.236, 23.403], [7.568, 1.354, 15.651], [0.138, 8.237, 19.684], [7.75, 9.983, 23.035], [6.453, 1.238, 23.414], [9.487, 8.237, 17.814], [5.397, 8.284, 19.761], [3.644, 4.729, 23.454], [-0.163, 8.237, 21.928], [5.085, 8.235, 21.935], [8.05, 6.455, 17.551], [5.311, 1.293, 19.832], [7.85, 1.184, 19.42], [5.525, 0.248, 13.754], [9.58, 1.755, 13.108], [4.675, 1.592, 15.742], [7.984, 8.204, 19.515], [7.981, 4.354, 15.534], [2.982, 6.458, 17.686], [6.354, 6.454, 16.042], [5.435, 10.138, 17.9], [0.097, 3.159, 17.686], [6.313, 9.967, 15.864], [7.985, 9.715, 17.502], [7.712, 0.656, 13.386], [1.852, 9.651, 15.311], [5.451, 6.451, 18.042], [6.079, 4.904, 12.75], [1.915, 4.653, 15.273], [0.109, 1.276, 19.707], [5.184, 4.673, 16.067], [9.307, 7.823, 13.967], [9.268, 1.224, 17.778], [4.267, 5.99, 13.022]]}, "notes_on_the_results": {"known_limit": "Where our DFT code holds a lanthanide's 4f shell in the core, it uses pslibrary's PAW files with an added f projector. That projector was set by agreement with VASP, so a repeat in VASP isn't wholly independent. "}, "run_times": ["melt and quench of 2 cells with the learned potential PET-MAD, 64 runs (162 atoms): 2,013 to 7,165 s each on 4 vCPUs (AMD EPYC, Intel Xeon).", "r²SCAN relaxation in our DFT code, 127 runs (162 atoms): 134 to 1,082 s each on 16 vCPUs (AMD EPYC, Intel Xeon).", "HSE06 single point in our DFT code, 4 runs (162 atoms): 441 to 840 s each on 16 vCPUs (AMD EPYC, Intel Xeon)."]}